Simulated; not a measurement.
{"material": "amorphous Ge₂₆Ag₇Se₄₅Te₂₂", "nominal_atomic_percent": {"Ag": 7.0, "Ge": 26.0, "Se": 45.0, "Te": 22.0}, "how_its_cells_were_made": "The learned potential PET-MAD-S 1.6 cooled 6 melts of about 100 atoms (starting temperature 1000 to 1100 K) at 7.5 to 8.3 K/ps, under 1 GPa and with its pressure corrected to DFT's, to 45% of their starting temperature, and then to 300 K in a few ps. VASP, in r²SCAN+rVV10 without spin, then relaxed each glass's atoms and volume at 0 K. The melts were cooled under a load, which was chosen to bring six trial glasses near their measured densities. So fast a quench leaves more disorder than a real glass has, and the composition may really crystallise or unmix.", "cell": "Number 1 of 6. One cell's values scatter about the glass's.", "atoms_in_the_cell": {"Ag": 6, "Ge": 26, "Se": 45, "Te": 22}, "structure": {"method": "A learned potential's quench, last relaxed in r²SCAN+rVV10 by our DFT code.", "cubic_cell_side_angstrom": 14.34, "positions_angstrom": {"Ag": [[13.28, 5.84, 3.15], [6.07, 12.77, 0.8], [7.18, 8.86, 12.35], [12.19, 7.52, 8.28], [7.52, 1.98, 2.59], [5.48, 6.84, 4.69]], "Ge": [[3.94, 9.43, 6.21], [14.07, 5.21, 11.52], [1.18, 10.68, 12.99], [10.45, 8.35, 12.38], [4.35, 2.48, 5.51], [1.41, 1.35, 6.28], [1.75, 3.74, 1.15], [10.49, 11.59, 0.23], [3.18, 13.55, 12.37], [3.72, 2.32, 12.62], [13.96, 4.31, 0.16], [13.32, 0.43, 9.1], [8.57, 13.22, 2.85], [13.51, 8.98, 4.86], [9.57, 2.66, 8.58], [7.91, 3.14, 6.08], [7.24, 2.4, 12.87], [13.75, 1.59, 2.76], [4.27, 9.48, 0.43], [11.54, 11.66, 3.54], [11.15, 9.18, 2.6], [11.67, 3.95, 8.8], [3.07, 11.07, 9.34], [7.41, 9.16, 6.42], [9.78, 13.93, 13.82], [7.57, 5.3, 13.93]], "Se": [[14.06, 3.06, 12.47], [9.88, 1.81, 6.38], [11.95, 5.69, 10.45], [8.5, 11.2, 1.66], [1.52, 8.17, 10.23], [13.96, 6.48, 13.53], [13.63, 1.75, 5.16], [5.71, 6.62, 12.95], [1.57, 12.62, 14.18], [9.89, 0.59, 1.73], [6.72, 7.94, 8.36], [5.6, 2.78, 11.22], [10.86, 6.91, 14.26], [7.79, 7.99, 4.49], [6.4, 14.01, 3.09], [11.19, 8.58, 5.02], [3.17, 4.37, 13.73], [2.19, 8.72, 13.89], [5.74, 10.9, 6.3], [6.45, 3.39, 0.56], [8.98, 4.01, 12.46], [1.05, 14.06, 8.04], [7.52, 0.02, 13.1], [3.11, 0.51, 4.86], [8.93, 1.07, 10.15], [6.65, 12.08, 10.15], [6.25, 1.5, 6.48], [13.15, 10.32, 13.23], [12.67, 8.82, 11.43], [9.2, 10.57, 7.2], [11.37, 5.29, 6.77], [7.9, 4.11, 4.0], [5.11, 7.2, 0.83], [2.24, 1.27, 11.18], [2.1, 10.59, 7.17], [0.51, 12.14, 2.5], [1.48, 1.41, 1.54], [1.05, 11.39, 10.62], [3.3, 8.74, 4.01], [9.88, 12.85, 4.8], [4.19, 0.66, 14.22], [13.73, 2.79, 8.78], [9.46, 10.47, 12.66], [8.97, 7.53, 10.78], [8.14, 4.51, 8.04]], "Te": [[13.1, 13.81, 11.55], [12.14, 3.63, 1.94], [8.62, 13.05, 8.82], [1.77, 5.63, 9.96], [2.15, 5.11, 3.29], [2.64, 3.46, 7.18], [10.71, 9.63, 9.17], [12.82, 11.26, 8.12], [4.52, 13.22, 9.31], [8.59, 7.18, 1.08], [3.94, 8.98, 10.59], [4.55, 7.09, 7.33], [11.49, 1.31, 12.82], [5.51, 11.0, 13.15], [11.58, 13.64, 7.48], [13.77, 5.19, 5.85], [0.39, 7.64, 6.81], [13.85, 8.4, 2.36], [4.89, 4.34, 3.62], [12.73, 13.53, 1.85], [4.44, 10.76, 2.66], [13.81, 11.69, 4.98]]}}, "density": {"method": "The volume that VASP's r²SCAN+rVV10 gave after the learned potential's quench.", "known_error": "It was about 4% under the measured density in 32 chalcogenide glasses and films.", "g_per_cm3": 5.01}, "thermal_conductivity": {"method": "Calculated by the harmonic theory of Allen and Feldman, in r²SCAN+rVV10 without spin, by our plane-wave PAW DFT code. That relaxed the cell's atoms again at its volume, to 0.003 eV/Å, and found its force constants by perturbation theory, at 420 eV and Γ. They were interpolated to 4×4×4 wavevectors, with the long-ranged forces of the Born charges. A mode's diffusivity sums its couplings to the others by the heat flux, and we gave that sum's delta function a Gaussian's standard deviation of 0.36 meV, which is four spacings of the lower half of the modes. The modes have Bose–Einstein statistics, and the structure is frozen at every temperature. Anharmonicity, the long free paths of sound waves, any electrons' heat and a film's interfaces are left out.", "known_error": "It usually reads low, and it failed its check on changes. For about 35 chalcogenide glasses and films at room temperature, it gave a median of about 0.75 of the measured value, and 0.6 to 1.15 for eight in ten. Most bulk selenides read about 0.7, as did Ge₂Sb₂Te₅, the best-measured film, while one laboratory's films and two Te-rich glasses mostly read high. It followed the changes among bulk Ge–Ga–Se glasses, but among like tellurides it did worse than assuming none. Other temperatures are unchecked, and many such glasses soften or crystallise below 600 K.", "at_300_k_w_per_m_k": 0.147, "along_x_y_and_z_at_300_k_w_per_m_k": [0.162, 0.145, 0.135], "by_temperature_w_per_m_k": {"100 K": 0.135, "150 K": 0.142, "200 K": 0.145, "250 K": 0.146, "300 K": 0.147, "400 K": 0.148, "500 K": 0.148, "600 K": 0.149}}, "dielectric_response": {"method": "Perturbation theory in r²SCAN+rVV10 by our DFT code, on one shifted k-point, with the ions' part from the harmonic modes at Γ. One soft mode can dominate that part in a cell.", "known_error": "These weren't checked against measurements, and defect levels in a quenched cell's gap can inflate them. In 99 chalcogenide cells the electronic constant was a median 6% above that of a method in VASP, and the static one 9%. In this cell, the program warned that the k-points may be too few for this response.", "electronic_dielectric_constant": 10.9, "static_dielectric_constant": 18.2, "mean_born_charges_e": {"Ag": 0.88, "Ge": 2.32, "Se": -1.48, "Te": 0.05}}, "run_times": ["r²SCAN+rVV10 relaxation, perturbation theory with a field and Allen–Feldman sums in our DFT code (99 atoms): 4,252 s on 16 vCPUs (AMD EPYC)."]}